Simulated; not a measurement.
{"formula": "SrSeO3", "space_group": "P2_1/m", "property": "point defect", "of": {"defect": "interstitial Li"}, "method": {"name": "r²SCAN supercell at one k-point, searched from several starting structures in PBEsol, corrected for its size, and set against HSE06's band edges", "program": "VASP 6.6.1, with our DFT code for the band edges and the permittivity, and pydefect 0.10.1 for the correction", "known_error": "This sort of defect wasn't checked systematically, but donors' levels deeper than 0.1 eV were 0.4 eV from measured ones on average, and anion vacancies' 0.6 eV; formation energies were 0.5 eV off for Schottky and Frenkel pairs, nearly all in halides, and a like calculation of neutral oxygen vacancies was 0.8 eV off."}, "notes": ["Charges from +1 to −1 were calculated, in a supercell of 60 atoms whose images lie 10.5 Å apart. There, at one mean-value k-point, away from Γ, VASP relaxed seven defect structures with PBEsol, and then, with r²SCAN, the best at each charge that the defect held. A relaxation stops, often at its first step in the second functional, once it is predicted to gain under 4 meV more in the first or 8 meV in the second, and that gain is counted. One that runs out of steps may have up to 50 meV left. The size correction (after Kumagai and Oba) uses a static permittivity of 7.7 to 18.5 by axis.", "Only its likeliest places were calculated, so a lower one may have been missed. Only the nearest neighbours are listed, so longer bonds may be left out. HSE06 often makes so wide a gap too narrow, by a few tenths of an eV or, in the widest, by over 2 eV, so levels may lie further from one edge or both than is given, and one just inside the true gap may be missed. The edges' error also passes into the formation energies of charged states, and of those with a shallow or localised carrier.", "The remaining notes are on the crystal's structure and ground state.", "The gap in r²SCAN is typically 20 to 30% too narrow, by our tests."], "caution": "Some of these results are doubtful; see the notes after them.", "structure": {"cell": {"a": 4.469, "b": 5.476, "c": 6.55, "beta": 107.23}, "sites": [["Sr", "2e", 0.1563, 0.25, 0.2997], ["Se", "2e", 0.4326, 0.25, 0.8422], ["O", "2e", 0.8275, 0.25, 0.8899], ["O", "4f", 0.3222, 0.0103, 0.6708]], "relaxed_in": "r²SCAN", "starting_structure": "a measured one from the Crystallography Open Database"}, "values": {"host_band_gap_eV": 5.15, "stable_charges": [1, 0], "further_charges_may_be_stable": true, "transition_levels": [{"charges": "+1/0", "above_valence_band_eV": 3.96, "below_conduction_band_eV": 1.19, "kind": "electron localised at the defect"}], "formation_energy_with_fermi_level_at_valence_band_top_eV": {"+1": -1.86, "0": 2.09}, "formation_energy_with_fermi_level_in_mid_gap_eV": 0.71, "growth_for_these_energies": {"favours_the_defect": "most", "chemical_potentials_from_elements_at_0_K_eV": {"Li": -2.06}, "in_equilibrium_with": ["solid SrSe from the Materials Project", "solid Li₂O from the Materials Project"]}, "unpaired_electrons": {"+1": 0, "0": 1}, "capture_of_a_carrier": {"charge_before": 0, "captures": "hole", "zero_phonon_line_eV": 3.95, "relaxation_energy_eV": 1.52, "mean_phonon_energy_meV": 57, "huang_rhys_factor": 26.9, "classical_barrier_to_nonradiative_capture_eV": 0.97, "emission_peak_if_radiative_eV": 2.43, "emission_width_at_300_K_eV": 0.77}}, "ground_state": {"method": "r²SCAN", "program": "our DFT code", "energy_above_hull_meV_per_atom": 0, "magnetic_order": "none"}, "notes_on_the_results": {"notes": ["Aligned by the mean electrostatic potential, HSE06's valence-band top lies 0.60 eV below r²SCAN's, and its conduction-band bottom 0.34 eV above r²SCAN's, whose gap is 4.21 eV with the supercell's settings. Unless it is said below, a deep level stays put while those edges move, so its depth changes by that edge's shift.", "At the level (+1/0) the electron is localised in an antibonding orbital around one Se (one with 3 O neighbours). Its energy is taken from the orbital that it fills, in the distorted cell with that orbital empty, since r²SCAN would spread it out, and moves with the conduction-band bottom from r²SCAN to HSE06.", "At a charge of +1, it has 4 O at 1.95 to 2.17 Å. At a charge of −1, it has 3 O at 1.80 to 2.04 Å, and 4 O atoms have moved 0.6 to 0.7 Å off their sites. At a charge of 0 the defect has the localised electron. 40% of its orbital is on one Se, with 39% in all on three O nearby. The Se's 3 bonds to O, of 1.70 to 1.73 Å, lengthen by between 0.02 and 0.23 Å. The Se moves 0.25 Å relative to those neighbours.", "From its element at 0 K, whatever else that would form, it costs 2.05 eV less.", "At a charge of 0 the defect can capture a hole from the valence-band top, which frees 3.95 eV. The atoms then move, by 5.4 amu^½ Å in mass-weighted distance, and give 1.52 eV to phonons, so the emission peaks at 2.43 eV. Of that relaxation, 0.37 eV is the correction for the cell's size, mostly for the ions' polarisation beyond it. The motion and its forces are only those within the cell. By the forces that set off that motion, the phonons' mean energy is 57 meV, and so the Huang–Rhys factor is 27. That makes the band 0.69 eV wide at half its height in the cold, and 0.77 eV at 300 K. The two states' parabolas cross 0.97 eV up, which is the classical barrier to capture without light. Any error in HSE06's gap passes into these energies. Stiff modes rule the phonons' mean energy, so the Huang–Rhys factor is a lower bound. The hole is taken from its band's edge, though by this method it first traps itself in this crystal, by 0.60 eV, which would lower the zero-phonon line by as much. In our tests in GaN, this method's emission peaks were 0.15 to 0.9 eV too low.", "At a charge of −1 the defect has more electrons than its kind usually holds. The extra electrons may be trapped on the host's atoms beside it, and no run shows whether they would be lower if trapped far away.", "A charge more negative than 0 would be unusual for this defect, and isn't counted. By this method an electron also traps itself in the perfect crystal, by 0.86 eV, so no more than the rest of its depth binds it to the defect. Whether a charge more negative than 0 is stable isn't known, since that turns on an energy that this method can't give.", "These numbers aren't settled, and are only for information. With the Fermi level at the valence-band top, the formation energy came out at 6.66 eV at a charge of −1. Counted from the valence-band top, the runs put the level (0/−1) at 4.57 eV.", "O₂ is taken as no richer than at 1000 K and 1 bar, and all else is at 0 K. With the Fermi level less than 1.86 eV above the valence-band top its energy is below zero, so it would form until it had pushed the Fermi level back."]}, "run_times": {"this_property": ["Our DFT code, r²SCAN single point (10 atoms, 60 k-points): 7 s on 4 vCPUs (AMD EPYC).", "Our DFT code, HSE06 single point with band energies (10 atoms, 36 k-points, bands at 2 k-points): 23 s on 16 vCPUs (AMD EPYC).", "Our DFT code, r²SCAN single point with band energies (10 atoms, 144 k-points, bands at 4 k-points): 6 s on 4 vCPUs (AMD EPYC).", "Our DFT code, r²SCAN DFPT Γ-point phonons, permittivity and Born charges with their ground state (10 atoms, 60 k-points, further k-points of its own for the field's response): 18 s on 16 vCPUs (AMD EPYC).", "pydefect, finite-size charge corrections, 12 runs: 2 to 4 s each on 4 vCPUs, summing to 28 s.", "Its runs, timed or not, include those on the perfect crystal, and any on an element, but not those behind its hull of competing phases."]}}